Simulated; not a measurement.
{"formula": "Sc3PdO", "space_group": "I4/mcm", "property": "Bader charges", "method": {"name": "r²SCAN, with Bader's analysis of the density", "program": "our DFT code", "known_error": "In our tests on over 100 crystals, our DFT code's and VASP's mean charges of an element differed by 0.01 e in the median, and by about 0.3 e at most, in perchlorates, where our DFT code's match a calculation with all the electrons."}, "notes": ["Sites are numbered by element in the order of the structure's list, and are given only where an element's atoms differ by 0.05 e or more.", "A Bader charge is not an oxidation state: in a salt it's usually smaller, and in an alloy it also counts how the atoms share the space.", "Our own script averages the atoms' charges, and gives any maximum of the density on a bond between two like atoms of a non-metal or metalloid to those atoms.", "Electrons between the atoms, as in an electride, count as an atom's unless the density has a maximum there."], "values": {"mean_charges_e": {"Sc": 1.47, "Pd": -2.85, "O": -1.55}, "charges_of_unlike_sites_e": {"Sc1": 1.52, "Sc2": 1.44}, "mean_basin_volumes_Å3": {"Sc": 11.7, "Pd": 34.7, "O": 12.0}}, "structure": {"cell": {"a": 6.091, "c": 8.827}, "sites": [["Sc", "4a", 0, 0, 0.25], ["Sc", "8h", 0.1902, 0.6902, 0], ["Pd", "4b", 0, 0.5, 0.25], ["O", "4c", 0, 0, 0]], "relaxed_in": "r²SCAN", "starting_structure": "a calculated one, made by putting other elements into a structure from the Materials Project or the Crystallography Open Database and relaxing it with the learned potential PET-OMat"}, "ground_state": {"method": "r²SCAN", "program": "our DFT code", "energy_above_hull_meV_per_atom": 0, "magnetic_order": "none"}, "run_times": {"this_property": ["Our DFT code, r²SCAN single point with Bader charges (10 atoms, 8×8×8 k-mesh): 22 s on 4 vCPUs (Intel Xeon)."]}}